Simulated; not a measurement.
{"formula": "K4Au6S5", "space_group": "P-62c", "property": "band gap", "method": {"name": "HSE06, without phonons or spin–orbit coupling, but for the values that name the coupling", "program": "dft", "known_error": "In our tests on 150 semiconductors to which it gave 1 to 4 eV, HSE06 missed the measured gap by 0.3 eV on average, and was up to about 1 eV too narrow in ionic ones."}, "notes": ["The change that spin–orbit coupling makes to the gap is from HSE06 made self-consistent with it.", "HSE06's band edges weren't searched for again with the coupling, so its gap with that may really be narrower.", "In our tests on 16 gaps under 4 eV, HSE06 with the coupling was 0.2 eV narrower than measured on average, and it can be 1 eV narrower in an ionic crystal."], "caution": "The crystal's structure or ground state is in some doubt; see the notes after the results.", "structure": {"cell": {"a": 9.542, "c": 9.824}, "sites": [["K", "2a", 0, 0, 0], ["K", "6h", 0.0653, 0.4188, 0.25], ["Au", "12i", 0.1636, 0.717, 0.584], ["S", "4f", "1/3", "2/3", 0.0526], ["S", "6h", 0.2538, 0.2261, 0.25]], "relaxed_in": "r²SCAN+rVV10", "starting_structure": "a measured one from the Crystallography Open Database"}, "values": {"band_gap_eV": 2.29, "gap_type": "direct", "valence_top_at": "Γ", "conduction_bottom_at": "Γ", "least_direct_gap_eV": 2.29, "band_gap_with_spin_orbit_eV": 2.17, "least_direct_gap_with_spin_orbit_eV": 2.17}, "ground_state": {"method": "r²SCAN+rVV10", "program": "dft", "energy_above_hull_meV_per_atom": 0, "band_gap_eV": 1.71, "band_gap_with_spin_orbit_eV": 1.6, "magnetic_order": "none"}, "notes_on_the_results": {"notes": ["The remaining notes are on the crystal's structure and ground state.", "Learned potentials relaxed some other structures of this formula and put them higher, and DFT didn't calculate them, so one may still be lower.", "The ground state's band edges weren't searched for again with spin–orbit coupling, so its gap with that may be too wide."]}, "run_times": {"this_property": ["HSE06 single point with band energies (30 atoms, 3×3×3 k-mesh, bands at 4 k-points): 78 s on 32 vCPUs (AMD EPYC).", "HSE06 single point (30 atoms, 2×2×2 k-mesh): 21 s on 16 vCPUs (Intel Xeon 6975P-C).", "HSE06+SOC single point (30 atoms, 2×2×2 k-mesh): 1.9 min on 32 vCPUs (AMD EPYC).", "Together these used 1.8 vCPU-hours."]}}